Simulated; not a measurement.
{"formula": "LaScCu2Ge2", "space_group": "P-3m1", "property": "Bader charges", "method": {"name": "r²SCAN, with Bader's analysis of the density", "program": "our DFT code", "known_error": "In our tests on over 100 crystals, our DFT code's and VASP's mean charges of an element differed by 0.01 e in the median, and by about 0.3 e at most, in perchlorates, where our DFT code's match a calculation with all the electrons."}, "notes": ["A Bader charge is not an oxidation state: in a salt it's usually smaller, and in an alloy it also counts how the atoms share the space.", "Our own script averages the atoms' charges, and gives any maximum of the density on a bond between two like atoms of a non-metal or metalloid to those atoms.", "Electrons between the atoms, as in an electride, count as an atom's unless the density has a maximum there."], "structure": {"cell": {"a": 4.224, "c": 7.363}, "sites": [["La", "1a", 0, 0, 0], ["Sc", "1b", 0, 0, 0.5], ["Cu", "2d", "1/3", "2/3", 0.318], ["Ge", "2d", "1/3", "2/3", 0.721]], "relaxed_in": "r²SCAN", "starting_structure": "a calculated one from the Alexandria database"}, "values": {"mean_charges_e": {"La": 1.5, "Sc": 1.57, "Cu": -0.44, "Ge": -1.1}, "mean_basin_volumes_Å3": {"La": 23.1, "Sc": 10.9, "Cu": 16.3, "Ge": 23.5}}, "ground_state": {"method": "r²SCAN", "program": "our DFT code", "energy_above_hull_meV_per_atom": 0, "magnetic_order": "none"}, "run_times": {"this_property": ["Our DFT code, r²SCAN single point with Bader charges (6 atoms, 972 k-points): 26 s on 4 vCPUs (AMD EPYC)."]}}